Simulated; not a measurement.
{"formula": "Zr2TiC2", "space_group": "C2/m", "property": "relaxed structure and formation energy", "method": {"name": "r²SCAN", "program": "dft", "known_error": "On alloys and other crystals with few anions or none in our tests, it missed measured formation enthalpies by 0.05 eV per atom and volumes by 1.5% on average. Its competing phases and elements may have used one too. Put on one zero, their energies agreed within 0.13 meV per atom in nine of ten, but about one magnetic run in fifty ended in another state."}, "notes": ["A learned potential took the relaxation's first steps, and DFT finished it. No distortion of lower symmetry was looked for, except any that an order of spins or orbitals brings, so the crystal may be unstable against one.", "The hull is built from a list of measured and predicted phases of these elements, in the same method. Most of those were relaxed by a learned potential and then loosely by DFT, which in a few left the potential's cell as it was.", "In our tests the cohesive energies of 22 transition metals missed by 0.4 eV per atom on average, and a compound carries its elements' errors in proportion.", "The states at the Fermi level are averaged over about 0.1 eV.", "A label such as Zr1 counts that element's sites, in the structure's order.", "Our list of phases has no other structure of this formula, so none was compared."], "values": {"formation_energy_eV_per_atom": -0.826, "energy_above_hull_meV_per_atom": 65, "cohesive_energy_eV_per_atom": 7.08, "band_gap_eV": 0.0, "states_at_fermi_level_per_eV_per_atom": 0.35, "unenhanced_sommerfeld_coefficient_mJ_per_K2_per_mol_of_atoms": 0.82, "density_g_per_cm3": 5.8, "volume_Å3_per_atom": 14.56, "magnetic_order": "none", "dimensions_of_bonding": 3, "is_polar": false, "nearest_neighbours_Å": {"Ti–C": 2.1, "Zr–C": 2.23}, "neighbours": {"Zr1": "4 C (1 at 2.23, 1 at 2.32 and 2 at 2.36 Å), 7 Zr at 3.12 to 3.36 Å and 5 Ti (2 at 3.17, 1 at 3.20 and 2 at 3.30 Å)", "Zr2": "5 C at 2.29 to 2.40 Å, 4 Ti (1 at 3.10, 2 at 3.20 and 1 at 3.35 Å) and 8 Zr at 3.23 to 3.36 Å", "Ti": "3 C (1 at 2.10, 1 at 2.13 and 1 at 2.14 Å), 1 Ti at 2.92 Å and 9 Zr at 3.10 to 3.35 Å", "C1": "1 Ti at 2.14 Å and 5 Zr at 2.23 to 2.36 Å", "C2": "2 Ti at 2.10 and 2.13 Å and 4 Zr (1 at 2.29, 2 at 2.36 and 1 at 2.40 Å)"}, "lowest_mixture_of_other_formulas": [{"formula": "Zr3C2", "space_group": "Fddd", "share_of_atoms": 0.667, "formation_energy_eV_per_atom": -0.885, "structure_is_from": "OQMD"}, {"formula": "Ti3C2", "space_group": "Fddd", "share_of_atoms": 0.333, "formation_energy_eV_per_atom": -0.903, "structure_is_from": "Alexandria"}], "energy_above_that_mixture_meV_per_atom": 65}, "structure": {"cell": {"a": 10.416, "b": 4.702, "c": 6.445, "beta": 112.71}, "sites": [["Zr", "4i", 0.0168, 0, 0.2513], ["Zr", "4i", 0.3315, 0, 0.9128], ["Ti", "4i", 0.3479, 0, 0.4032], ["C", "4i", 0.1717, 0, 0.091], ["C", "4i", 0.4962, 0, 0.7347]], "relaxed_in": "r²SCAN", "before_relaxation": {"source": "a calculated one from the Alexandria database", "space_group": "C2/m", "cell": {"a": 10.437, "b": 4.714, "c": 6.461, "beta": 112.55}, "sites": [["Zr", "4i", 0.016, 0, 0.2517], ["Zr", "4i", 0.3314, 0, 0.9126], ["Ti", "4i", 0.3476, 0, 0.4029], ["C", "4i", 0.1719, 0, 0.0917], ["C", "4i", 0.4963, 0, 0.7346]]}}, "notes_on_the_results": {"notes": ["Through its 4 C, Zr1 shares edges with 5 Zr, and corners with 4 Zr (Zr–C–Zr 92 to 179°) and 6 Ti. Through its 5 C, Zr2 shares edges with 7 Zr and 1 Ti, and corners with 4 Zr (Zr–C–Zr 92 to 179°) and 5 Ti. Through its 3 C, Ti shares edges with 1 Zr and 1 Ti, and corners with 11 Zr.", "The formation energy is relative to ω-Zr (lower in r²SCAN than its usual form), ω-Ti (lower in r²SCAN than its usual form) and graphite.", "No lower state came from starting with parallel or opposed spins."]}, "run_times": {"relaxation_and_ground_state": ["The learned potential PET-MAD, first guess at the structure, which DFT may not use (10 atoms): 10 s on 4 vCPUs (Intel Xeon).", "r²SCAN single point, 13 runs: from 5 s (10 atoms, 240 k-points, light settings) to 69 s (20 atoms, 120 k-points, spin-polarised, light settings) on 4 vCPUs, summing to 6.0 min.", "r²SCAN relaxation, 2 runs (10 atoms): 39 s (288 k-points, 5 steps) and 59 s (600 k-points, 4 steps) on 4 vCPUs (Intel Xeon).", "r²SCAN single point with band energies (10 atoms, 288 k-points, bands at 424 k-points): 13 s on 16 vCPUs (AMD EPYC).", "Together these used 35 vCPU-minutes."]}}